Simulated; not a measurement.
{"material": "IrO₂ on AlP(001)", "family": "semiconductors under one contact", "design": {"semiconductor": "AlP", "face": "(001)", "contact": "IrO2"}, "name": "IrO₂ on AlP(001)", "semiconductor": "AlP", "semiconductor_face": "(001)", "contact": "IrO2", "contact_structure": "rutile type", "contact_space_group": "P4_2/mnm", "spin": "none, so any magnetic order is left out", "terminating_element": null, "segregated_element": null, "method": "Periodic cells of alternating semiconductor and contact, each with two interfaces and its own orientation of the contact, which takes the strain. The learned potential PET-MAD chose each cell's endings and arrangement. Our DFT code then relaxed all but the semiconductor's middle in r²SCAN (PAW, 480 eV). A barrier joins r²SCAN's Fermi level to the bulk's HSE06 band edges through the electrostatic potential in that middle, with spin–orbit coupling in the valence edge. It and the interface energy are means of the cell's two interfaces. The interface energy is against the bulk semiconductor and the strained contact, whose strain energy is the learned potential's, at the chemical potentials given, which are in the middle of any range that is left free, and against the pure element for any added atoms. That with no reservoir has each cell at the potentials that favour it least, of those that the two crystals allow. A relaxation has settled once its forces are under 0.12 eV/Å and the next step promises under 0.03 eV, or once they are under 0.35 eV/Å and two steps have gained under 0.03 eV.", "check_against_measurements": {"summary": "The calculated electron barriers were compared with 84 published values, for cleanly laid metals and a few silicides on 16 semiconductors, and their difference between two semiconductors under one contact was 0.42 eV off (root mean square), or 0.38 eV without two partly finished cases. Diamond, SiC, GaN and ZnO were then set aside, as their barriers had been 0.6 to 1.2 eV off in separate checks of changing the contact, and on the other eleven it was 0.30 eV off, against 0.58 eV for predicting none, with barriers that were 0.16 eV too low on average, and nearly 0.4 eV on ZnS, ZnTe and CdTe. The difference between two contacts on one III–V crystal was worse than predicting none, and so was that between two nitrides or other such compounds on Si or Ge. On Ge, counting a later comparison, six of the seven contacts that were calculated under 0.35 eV measure 0.49 to 0.60. The ordered alloys, InAs, GaSb, AlSb, AlP, BP, BAs, BeTe, CdSe, the polar faces of CdS, compound contacts on any of these but Si and Ge, hole barriers, interface energies and the effect of changing the face are unchecked.", "properties": {"electron barrier": {"bar": "missed, with an error in a change of 0.42 eV, against a bar of 0.40 and 1.50 for predicting no change, once two partly finished cases are counted", "least_change_taken_as_resolved": "0.45 eV"}}, "failed": {"a barrier's change between two contacts on one III–V crystal": "an error in a change of 0.22 eV, against a bar of 0.40 and 0.17 for predicting no change", "a barrier's change between two nitrides or other such compounds on Si or Ge": "an error in a change of 0.36 eV, against a bar of 0.40 and 0.26 for predicting no change"}}, "notes": ["every interface is clean and at 0 K; the search lets the outer 3 to 4 Å of each crystal mix, which for a reactive metal can take up most or all of the contact, as that may be only 11 Å thick", "the search is short and can miss the lowest arrangement, and the barriers have no image lowering or band bending", "the k-mesh is shifted to leave out the zone's centre, so states at a band's very edge aren't sampled; a negative barrier means that the Fermi level lies in the band, and its size is rough", "VASP supplied the band edges' small steps from the k-mesh to the true extrema, and the spin–orbit shift"], "caution": "Some of these results are doubtful; see the notes after them.", "electron_barrier_eV": 1.35, "hole_barrier_eV": 0.9, "hse06_band_gap_eV": 2.26, "interface_energy_J_per_m2": -4.19, "interface_energy_with_no_reservoir_J_per_m2": -2.71, "values_are": "means over the cells", "cells_without_a_result": 0, "barrier_standard_error_eV": 0.27, "barrier_standard_error_is": "from the difference between a cell's two interfaces", "chemical_potentials_against_the_elements_eV": {"Al": -0.75, "P": -0.75, "Ir": -1.42, "O": -0.71}, "cells": [{"contact_face": "(100)", "contact_strains_percent": [5.7, -0.2], "area_angstrom2": 89.8, "formula": "Al60Ir29O75P54", "electron_barrier_eV": 1.5, "hole_barrier_eV": 0.76, "interface_energy_J_per_m2": -4.29, "rough_electron_barriers_at_the_semiconductors_upper_and_lower_faces_from_the_field_in_its_middle_eV": [1.38, 1.61], "k_mesh": [4, 2, 1], "largest_force_eV_per_angstrom": 0.052, "relaxation_settled": true, "thickest_mixed_layer_angstrom": 3.9, "contact_atoms": 104, "contact_atoms_over_3.6_angstrom_from_the_semiconductors": 38, "structure_from_the_learned_potential": {"lattice_angstrom": [[7.738, 0.0, 0.0], [0.0, 11.608, 0.0], [0.29, -5.599, 39.219]], "species": ["O", "O", "O", "O", "O", "O", "O", "O", "O", "O", "O", "O", "Ir", "Ir", "Ir", "Ir", "Ir", "Ir", "O", "O", "Al", "O", "Al", "O", "O", "O", "O", "O", "O", "O", "P", "Al", "Al", "Al", "O", "Al", "O", "P", "P", "P", "P", "P", "O", "O", "Al", "Al", "Al", "Al", "Al", "Al", "P", "P", "P", "P", "P", "P", "Al", "Al", "Al", "Al", "Al", "Al", "P", "P", "P", "P", "P", "P", "Al", "Al", "Al", "Al", "Al", "Al", "P", "P", "P", "P", "P", "P", "Al", "Al", "Al", "Al", "Al", "Al", "P", "P", "P", "P", "P", "P", "Al", "Al", "Al", "Al", "Al", "Al", "P", "P", "P", "P", "P", "P", "Al", "Al", "Al", "Al", "Al", "Al", "P", "P", "P", "P", "P", "P", "Al", "Al", "Al", "Al", "Al", "Al", "P", "P", "P", "P", "P", "P", "Al", "Al", "Al", "Al", "Al", "Al", "P", "P", "P", "P", "P", "P", "O", "Al", "Al", "O", "O", "O", "O", "O", "O", "O", "Al", "Al", "Al", "O", "O", "O", "O", "O", "Al", "Ir", "Ir", "Ir", "Ir", "Ir", "O", "O", "O", "O", "O", "O", "O", "O", "O", "O", "O", "O", "Ir", "Ir", "Ir", "Ir", "Ir", "Ir", "O", "O", "O", "O", "O", "O", "O", "O", "O", "O", "O", "O", "Ir", "Ir", "Ir", "Ir", "Ir", "Ir", "O", "O", "O", "O", "O", "O", "O", "O", "O", "O", "O", "O", "Ir", "Ir", "Ir", "Ir", "Ir", "Ir"], "cartesian_positions_angstrom": [[3.103, 9.359, -15.767], [0.56, 5.412, -15.737], [5.655, 7.372, -15.744], [3.028, 3.48, -15.671], [5.653, 1.6, -15.632], [0.566, 11.282, -15.651], [0.492, 2.566, -15.228], [3.139, 0.652, -15.174], [5.688, 4.574, -15.186], [3.13, 6.496, -15.233], [5.823, 10.4, -15.021], [0.624, 8.584, -15.034], [3.759, 4.839, -14.525], [6.414, 2.9, -14.38], [3.88, 10.522, -14.379], [1.367, 0.952, -14.346], [6.424, 8.521, -14.369], [1.402, 6.485, -14.35], [7.205, 6.641, -13.532], [4.601, 8.797, -13.491], [1.171, 9.423, -13.479], [4.593, 3.248, -13.45], [6.37, 11.251, -13.413], [7.231, 1.206, -13.311], [2.19, 10.907, -13.152], [7.275, 9.814, -12.986], [4.763, -0.018, -12.836], [1.981, 8.01, -12.864], [7.402, 4.006, -12.782], [1.933, 2.183, -12.747], [0.231, 5.582, -12.564], [3.608, 8.118, -12.225], [3.446, 2.941, -12.183], [0.286, 2.384, -12.143], [3.974, 6.478, -11.831], [3.48, 11.348, -11.658], [2.844, 4.364, -11.336], [3.45, 5.612, -10.631], [3.737, 9.5, -10.311], [3.821, 1.633, -10.282], [7.732, 10.694, -10.274], [7.73, 1.344, -10.008], [4.773, 5.242, -9.911], [7.718, 5.75, -9.505], [5.808, 9.817, -9.028], [1.611, 5.896, -8.977], [1.817, 9.85, -8.914], [6.128, 5.687, -8.862], [5.72, 1.829, -8.828], [1.988, 1.893, -8.8], [5.806, 7.77, -7.682], [1.861, 7.825, -7.608], [1.983, 3.935, -7.603], [5.868, 3.786, -7.484], [5.734, 11.56, -7.434], [1.977, 0.024, -7.393], [3.867, -0.004, -6.064], [3.894, 3.873, -6.183], [3.862, 7.759, -6.253], [-0.017, -0.004, -6.134], [0.07, 3.848, -6.166], [-0.046, 7.754, -6.202], [3.869, 1.935, -4.788], [3.869, 5.804, -4.788], [3.869, 9.673, -4.788], [0.0, 1.935, -4.788], [0.0, 5.804, -4.788], [0.0, 9.673, -4.788], [5.804, 9.673, -3.42], [5.804, 1.935, -3.42], [5.804, 5.804, -3.42], [1.935, 9.673, -3.42], [1.935, 1.935, -3.42], [1.935, 5.804, -3.42], [5.804, 11.608, -2.052], [5.804, 3.869, -2.052], [5.804, 7.738, -2.052], [1.935, 11.608, -2.052], [1.935, 3.869, -2.052], [1.935, 7.738, -2.052], [0.0, 7.738, -0.684], [0.0, 0.0, -0.684], [0.0, 3.869, -0.684], [3.869, 7.738, -0.684], [3.869, 0.0, -0.684], [3.869, 3.869, -0.684], [0.0, 9.673, 0.684], [0.0, 1.935, 0.684], [0.0, 5.804, 0.684], [3.869, 9.673, 0.684], [3.869, 1.935, 0.684], [3.869, 5.804, 0.684], [1.935, 5.804, 2.052], [1.935, 9.673, 2.052], [1.935, 1.935, 2.052], [5.804, 5.804, 2.052], [5.804, 9.673, 2.052], [5.804, 1.935, 2.052], [1.935, 7.738, 3.42], [1.935, 11.608, 3.42], [1.935, 3.869, 3.42], [5.804, 7.738, 3.42], [5.804, 11.608, 3.42], [5.804, 3.869, 3.42], [3.869, 3.869, 4.788], [3.869, 7.738, 4.788], [3.869, 0.0, 4.788], [7.738, 3.869, 4.788], [7.738, 7.738, 4.788], [7.738, 0.0, 4.788], [3.784, 5.805, 6.152], [3.799, 9.662, 6.165], [3.805, 1.945, 6.158], [7.809, 5.807, 6.136], [7.805, 9.662, 6.149], [7.82, 1.941, 6.138], [5.804, 5.817, 7.354], [5.823, 1.97, 7.373], [5.809, 9.632, 7.402], [1.929, 1.948, 7.691], [1.919, 9.642, 7.698], [1.911, 5.814, 7.698], [5.864, 0.009, 8.588], [5.852, 3.914, 8.66], [5.793, 7.692, 8.695], [1.929, 11.597, 9.116], [1.896, 3.888, 9.155], [1.885, 7.722, 9.198], [4.122, 11.542, 10.137], [4.088, 4.0, 10.204], [7.51, 0.024, 10.281], [4.069, 7.646, 10.313], [7.477, 3.88, 10.381], [7.442, 7.7, 10.39], [4.787, 1.945, 11.246], [4.732, 9.664, 11.438], [6.875, 9.702, 11.539], [6.976, 1.92, 11.581], [4.486, 5.775, 11.694], [6.738, 5.793, 11.758], [4.035, 1.906, 12.635], [6.82, 6.052, 14.248], [4.4, 2.108, 14.3], [0.852, 11.314, 14.322], [5.987, 7.63, 14.6], [3.48, 9.596, 14.607], [0.766, 5.994, 14.651], [6.047, 1.824, 14.705], [3.421, 3.46, 14.935], [0.653, 2.403, 15.08], [7.354, 0.623, 15.074], [4.357, 8.121, 15.056], [1.827, 10.15, 15.054], [5.981, 4.73, 15.154], [3.428, 0.953, 15.23], [3.411, 6.663, 15.254], [0.929, 8.64, 15.3], [6.148, 10.724, 15.36], [2.26, 2.258, 15.693], [4.25, 10.869, 16.095], [6.829, 8.907, 16.08], [1.578, 6.904, 16.092], [6.78, 3.053, 16.129], [4.177, 4.944, 16.12], [4.865, 8.969, 16.707], [2.34, 10.728, 16.725], [7.374, 1.227, 16.855], [2.368, 5.223, 16.935], [7.53, 7.172, 16.912], [5.024, 3.353, 17.034], [4.984, 6.21, 17.4], [2.4, 2.421, 17.439], [7.586, 4.273, 17.435], [7.546, 10.042, 17.488], [2.372, 8.059, 17.504], [4.93, 0.385, 17.535], [6.741, 0.12, 18.321], [6.771, 5.954, 18.269], [4.198, 2.099, 18.327], [1.614, 9.764, 18.293], [4.182, 7.848, 18.297], [1.612, 4.051, 18.319], [5.986, 7.628, 19.117], [5.984, 1.808, 19.174], [3.408, 9.54, 19.125], [0.805, 5.72, 19.144], [3.411, 3.781, 19.162], [0.825, 11.48, 19.11], [5.967, 10.504, 19.653], [5.994, 4.732, 19.613], [3.376, 0.842, 19.614], [0.817, 8.613, 19.671], [3.415, 6.659, 19.645], [0.826, 2.79, 19.624], [6.748, 8.836, 20.476], [6.778, 3.05, 20.47], [4.17, 10.761, 20.466], [1.607, 6.92, 20.468], [4.21, 4.994, 20.474], [1.595, 1.095, 20.453], [4.958, 9.086, 21.332], [4.991, 3.316, 21.309], [2.38, 11.017, 21.313], [7.558, 7.18, 21.311], [2.404, 5.245, 21.275], [7.558, 1.364, 21.322], [7.532, 10.057, 21.793], [7.558, 4.293, 21.791], [4.965, 0.392, 21.78], [2.401, 8.107, 21.8], [4.993, 6.204, 21.818], [2.379, 2.343, 21.771], [6.757, 0.131, 22.642], [6.807, 5.981, 22.641], [4.185, 2.097, 22.606], [1.584, 9.776, 22.632], [4.186, 7.868, 22.675], [1.624, 4.054, 22.604]]}, "structure_relaxed_in_r2scan": {"lattice_angstrom": [[7.738, 0.0, 0.0], [0.0, 11.608, 0.0], [0.286, -5.595, 39.167]], "species": ["O", "O", "O", "O", "O", "O", "O", "O", "O", "O", "O", "O", "Ir", "Ir", "Ir", "Ir", "Ir", "Ir", "O", "O", "Al", "O", "Al", "O", "O", "O", "O", "O", "O", "O", "P", "Al", "Al", "Al", "O", "Al", "O", "P", "P", "P", "P", "P", "O", "O", "Al", "Al", "Al", "Al", "Al", "Al", "P", "P", "P", "P", "P", "P", "Al", "Al", "Al", "Al", "Al", "Al", "P", "P", "P", "P", "P", "P", "Al", "Al", "Al", "Al", "Al", "Al", "P", "P", "P", "P", "P", "P", "Al", "Al", "Al", "Al", "Al", "Al", "P", "P", "P", "P", "P", "P", "Al", "Al", "Al", "Al", "Al", "Al", "P", "P", "P", "P", "P", "P", "Al", "Al", "Al", "Al", "Al", "Al", "P", "P", "P", "P", "P", "P", "Al", "Al", "Al", "Al", "Al", "Al", "P", "P", "P", "P", "P", "P", "Al", "Al", "Al", "Al", "Al", "Al", "P", "P", "P", "P", "P", "P", "O", "Al", "Al", "O", "O", "O", "O", "O", "O", "O", "Al", "Al", "Al", "O", "O", "O", "O", "O", "Al", "Ir", "Ir", "Ir", "Ir", "Ir", "O", "O", "O", "O", "O", "O", "O", "O", "O", "O", "O", "O", "Ir", "Ir", "Ir", "Ir", "Ir", "Ir", "O", "O", "O", "O", "O", "O", "O", "O", "O", "O", "O", "O", "Ir", "Ir", "Ir", "Ir", "Ir", "Ir", "O", "O", "O", "O", "O", "O", "O", "O", "O", "O", "O", "O", "Ir", "Ir", "Ir", "Ir", "Ir", "Ir"], "cartesian_positions_angstrom": [[3.11, 9.36, -15.762], [0.551, 5.39, -15.709], [5.658, 7.364, -15.732], [3.052, 3.471, -15.659], [5.663, 1.598, -15.639], [0.571, 11.285, -15.665], [0.498, 2.568, -15.21], [3.145, 0.658, -15.143], [5.684, 4.558, -15.175], [3.158, 6.516, -15.165], [5.82, 10.407, -14.995], [0.629, 8.583, -15.006], [3.747, 4.836, -14.499], [6.413, 2.899, -14.377], [3.88, 10.521, -14.365], [1.359, 0.948, -14.339], [6.418, 8.531, -14.361], [1.386, 6.5, -14.319], [7.192, 6.583, -13.504], [4.59, 8.788, -13.51], [1.158, 9.424, -13.45], [4.597, 3.235, -13.445], [6.361, 11.273, -13.385], [7.235, 1.218, -13.324], [2.184, 10.899, -13.171], [7.26, 9.828, -12.992], [4.749, -0.012, -12.831], [1.982, 8.016, -12.858], [7.398, 3.996, -12.772], [1.928, 2.171, -12.745], [0.25, 5.544, -12.552], [3.62, 8.085, -12.237], [3.437, 2.938, -12.193], [0.288, 2.376, -12.13], [3.968, 6.431, -11.881], [3.474, 11.353, -11.641], [2.832, 4.337, -11.315], [3.437, 5.603, -10.649], [3.749, 9.48, -10.322], [3.832, 1.631, -10.279], [7.741, 10.699, -10.282], [7.731, 1.353, -10.009], [4.758, 5.264, -9.915], [7.705, 5.754, -9.506], [5.817, 9.808, -9.021], [1.59, 5.901, -8.975], [1.828, 9.832, -8.918], [6.114, 5.692, -8.866], [5.724, 1.839, -8.825], [1.993, 1.905, -8.805], [5.807, 7.77, -7.676], [1.865, 7.821, -7.605], [1.982, 3.939, -7.601], [5.86, 3.79, -7.485], [5.739, 11.56, -7.448], [1.974, 0.021, -7.415], [3.865, -0.004, -6.075], [3.892, 3.873, -6.175], [3.863, 7.76, -6.246], [-0.015, -0.005, -6.139], [0.065, 3.849, -6.163], [-0.044, 7.754, -6.197], [3.869, 1.935, -4.788], [3.869, 5.804, -4.788], [3.869, 9.673, -4.788], [0.0, 1.935, -4.788], [0.0, 5.804, -4.788], [0.0, 9.673, -4.788], [5.804, 9.673, -3.42], [5.804, 1.935, -3.42], [5.804, 5.804, -3.42], [1.935, 9.673, -3.42], [1.935, 1.935, -3.42], [1.935, 5.804, -3.42], [5.804, 11.608, -2.052], [5.804, 3.869, -2.052], [5.804, 7.738, -2.052], [1.935, 11.608, -2.052], [1.935, 3.869, -2.052], [1.935, 7.738, -2.052], [0.0, 7.738, -0.684], [0.0, 0.0, -0.684], [0.0, 3.869, -0.684], [3.869, 7.738, -0.684], [3.869, 0.0, -0.684], [3.869, 3.869, -0.684], [0.0, 9.673, 0.684], [0.0, 1.935, 0.684], [0.0, 5.804, 0.684], [3.869, 9.673, 0.684], [3.869, 1.935, 0.684], [3.869, 5.804, 0.684], [1.935, 5.804, 2.052], [1.935, 9.673, 2.052], [1.935, 1.935, 2.052], [5.804, 5.804, 2.052], [5.804, 9.673, 2.052], [5.804, 1.935, 2.052], [1.935, 7.738, 3.42], [1.935, 11.608, 3.42], [1.935, 3.869, 3.42], [5.804, 7.738, 3.42], [5.804, 11.608, 3.42], [5.804, 3.869, 3.42], [3.869, 3.869, 4.788], [3.869, 7.738, 4.788], [3.869, 0.0, 4.788], [7.738, 3.869, 4.788], [7.738, 7.738, 4.788], [7.738, 0.0, 4.788], [3.784, 5.808, 6.164], [3.8, 9.661, 6.179], [3.807, 1.945, 6.167], [7.806, 5.812, 6.147], [7.809, 9.659, 6.158], [7.818, 1.943, 6.149], [5.803, 5.812, 7.364], [5.822, 1.983, 7.379], [5.816, 9.633, 7.396], [1.931, 1.97, 7.677], [1.917, 9.649, 7.693], [1.909, 5.803, 7.688], [5.868, 0.005, 8.602], [5.845, 3.918, 8.69], [5.797, 7.7, 8.726], [1.927, 11.612, 9.102], [1.89, 3.896, 9.153], [1.886, 7.721, 9.193], [4.1, 11.635, 10.123], [4.066, 4.02, 10.212], [7.541, 0.146, 10.267], [4.041, 7.576, 10.315], [7.491, 3.879, 10.386], [7.481, 7.594, 10.391], [4.767, 1.988, 11.274], [4.753, 9.677, 11.331], [6.834, 9.705, 11.336], [6.964, 1.955, 11.622], [4.493, 5.772, 11.736], [6.754, 5.773, 11.798], [4.039, 1.865, 12.666], [6.817, 6.039, 14.289], [4.405, 2.101, 14.324], [0.842, 11.283, 14.297], [5.987, 7.62, 14.626], [3.481, 9.578, 14.621], [0.767, 5.957, 14.674], [6.047, 1.81, 14.738], [3.419, 3.46, 14.934], [0.658, 2.401, 15.07], [7.362, 0.61, 15.072], [4.358, 8.108, 15.09], [1.825, 10.14, 15.058], [5.978, 4.728, 15.196], [3.44, 0.956, 15.262], [3.406, 6.648, 15.26], [0.938, 8.622, 15.308], [6.156, 10.702, 15.342], [2.261, 2.261, 15.697], [4.253, 10.861, 16.099], [6.838, 8.9, 16.093], [1.58, 6.889, 16.117], [6.785, 3.039, 16.148], [4.175, 4.94, 16.139], [4.873, 8.962, 16.704], [2.326, 10.76, 16.711], [7.41, 1.226, 16.852], [2.368, 5.228, 16.948], [7.536, 7.171, 16.924], [5.018, 3.356, 17.04], [4.978, 6.216, 17.412], [2.396, 2.404, 17.449], [7.584, 4.271, 17.442], [7.546, 10.041, 17.491], [2.378, 8.066, 17.499], [4.942, 0.39, 17.517], [6.747, 0.12, 18.31], [6.774, 5.953, 18.266], [4.205, 2.099, 18.317], [1.616, 9.774, 18.283], [4.182, 7.852, 18.294], [1.617, 4.046, 18.312], [5.985, 7.618, 19.106], [5.999, 1.796, 19.152], [3.412, 9.538, 19.105], [0.808, 5.714, 19.127], [3.411, 3.769, 19.152], [0.83, 11.475, 19.096], [5.969, 10.494, 19.643], [5.996, 4.725, 19.609], [3.389, 0.836, 19.601], [0.818, 8.601, 19.663], [3.414, 6.658, 19.644], [0.83, 2.786, 19.61], [6.746, 8.83, 20.456], [6.78, 3.043, 20.453], [4.171, 10.759, 20.452], [1.606, 6.917, 20.455], [4.208, 4.99, 20.459], [1.6, 1.092, 20.441], [4.955, 9.084, 21.307], [4.989, 3.311, 21.287], [2.382, 11.015, 21.291], [7.552, 7.175, 21.278], [2.399, 5.24, 21.249], [7.558, 1.36, 21.304], [7.527, 10.051, 21.775], [7.548, 4.285, 21.784], [4.958, 0.383, 21.772], [2.394, 8.111, 21.78], [4.984, 6.203, 21.799], [2.372, 2.337, 21.766], [6.751, 0.117, 22.614], [6.799, 5.971, 22.607], [4.178, 2.088, 22.582], [1.582, 9.768, 22.602], [4.181, 7.856, 22.64], [1.617, 4.042, 22.576]]}}, {"contact_face": "(100)", "contact_strains_percent": [5.9, -0.3], "area_angstrom2": 89.8, "formula": "Al61Ir29O74P54", "electron_barrier_eV": 1.21, "hole_barrier_eV": 1.05, "interface_energy_J_per_m2": -4.09, "rough_electron_barriers_at_the_semiconductors_upper_and_lower_faces_from_the_field_in_its_middle_eV": [1.73, 0.68], "k_mesh": [6, 2, 1], "largest_force_eV_per_angstrom": 0.035, "relaxation_settled": true, "thickest_mixed_layer_angstrom": 3.7, "contact_atoms": 103, "contact_atoms_over_3.6_angstrom_from_the_semiconductors": 36, "structure_from_the_learned_potential": {"lattice_angstrom": [[3.869, 3.869, 0.0], [-11.608, 11.608, 0.0], [-6.995, 3.701, 39.061]], "species": ["O", "O", "O", "O", "O", "O", "O", "O", "O", "O", "O", "O", "Ir", "Ir", "Ir", "Ir", "Ir", "Ir", "O", "O", "O", "O", "O", "O", "Al", "Al", "Al", "Al", "O", "O", "O", "O", "O", "O", "Al", "Al", "O", "P", "P", "P", "P", "P", "O", "P", "Al", "Al", "Al", "Al", "Al", "Al", "P", "P", "P", "P", "P", "P", "Al", "Al", "Al", "Al", "Al", "Al", "P", "P", "P", "P", "P", "P", "Al", "Al", "Al", "Al", "Al", "Al", "P", "P", "P", "P", "P", "P", "Al", "Al", "Al", "Al", "Al", "Al", "P", "P", "P", "P", "P", "P", "Al", "Al", "Al", "Al", "Al", "Al", "P", "P", "P", "P", "P", "P", "Al", "Al", "Al", "Al", "Al", "Al", "P", "P", "P", "P", "P", "P", "Al", "Al", "Al", "Al", "Al", "Al", "P", "P", "P", "P", "P", "P", "Al", "Al", "Al", "Al", "Al", "Al", "P", "P", "P", "P", "P", "P", "Al", "Al", "Al", "Al", "Al", "O", "O", "O", "O", "O", "O", "O", "O", "Al", "O", "O", "O", "O", "Al", "Ir", "Ir", "Ir", "Ir", "Ir", "O", "O", "O", "O", "O", "O", "O", "O", "O", "O", "O", "O", "Ir", "Ir", "Ir", "Ir", "Ir", "Ir", "O", "O", "O", "O", "O", "O", "O", "O", "O", "O", "O", "O", "Ir", "Ir", "Ir", "Ir", "Ir", "Ir", "O", "O", "O", "O", "O", "O", "O", "O", "O", "O", "O", "O", "Ir", "Ir", "Ir", "Ir", "Ir", "Ir"], "cartesian_positions_angstrom": [[-5.161, 11.221, -16.113], [-5.805, 6.702, -16.086], [-8.392, 11.903, -16.112], [0.642, 5.501, -16.115], [-0.005, 0.972, -16.112], [-2.596, 6.113, -16.081], [-0.664, 8.061, -15.496], [-3.853, 8.682, -15.463], [-6.422, 13.983, -15.33], [-7.046, 9.448, -15.327], [-1.255, 3.718, -15.31], [1.969, 3.061, -15.3], [0.766, 6.851, -14.703], [-2.408, 7.483, -14.692], [-5.592, 8.043, -14.693], [-4.994, 12.547, -14.699], [-8.234, 13.226, -14.676], [0.148, 2.292, -14.666], [-7.388, 7.522, -13.867], [-0.974, 6.303, -13.835], [-6.774, 12.029, -13.818], [2.232, 5.662, -13.801], [-10.005, 12.705, -13.801], [-4.146, 6.903, -13.765], [-10.216, 10.986, -13.67], [-1.167, 4.591, -13.639], [2.048, 3.942, -13.632], [-6.974, 10.307, -13.634], [-2.881, 4.404, -13.195], [-8.709, 10.148, -13.214], [-5.456, 9.479, -13.214], [-2.214, 8.888, -13.171], [0.334, 3.748, -13.14], [-8.057, 14.692, -13.159], [-3.72, 9.903, -12.943], [-4.348, 5.402, -12.831], [-3.7, 10.379, -11.273], [-0.282, 6.838, -10.526], [-4.065, 5.258, -10.364], [-7.766, 10.249, -10.22], [-3.909, 9.208, -10.143], [-8.349, 12.256, -10.022], [-7.151, 13.256, -9.928], [3.055, 4.72, -9.597], [-2.309, 2.541, -9.239], [-2.078, 6.068, -9.108], [-5.728, 13.441, -8.864], [-5.78, 9.7, -8.885], [-2.018, 9.592, -8.877], [1.319, 1.589, -8.737], [2.043, 3.712, -7.78], [-1.925, 4.106, -7.596], [-5.831, 7.727, -7.571], [-9.694, 11.427, -7.368], [-5.751, 11.586, -7.473], [-2.006, 7.747, -7.44], [-3.823, 11.6, -6.136], [-7.684, 11.596, -6.119], [-3.882, 3.899, -6.183], [-3.931, 7.745, -6.144], [-0.059, -0.052, -6.121], [0.002, 3.927, -6.238], [-7.738, 9.673, -4.788], [-7.738, 13.542, -4.788], [-3.869, 5.804, -4.788], [-3.869, 9.673, -4.788], [0.0, 1.935, -4.788], [0.0, 5.804, -4.788], [-1.935, 9.673, -3.42], [-5.804, 9.673, -3.42], [1.935, 5.804, -3.42], [-1.935, 5.804, -3.42], [-5.804, 13.542, -3.42], [-9.673, 13.542, -3.42], [-5.804, 7.738, -2.052], [-5.804, 11.608, -2.052], [-1.935, 3.869, -2.052], [-1.935, 7.738, -2.052], [-9.673, 11.608, -2.052], [1.935, 3.869, -2.052], [-3.869, 3.869, -0.684], [-3.869, 7.738, -0.684], [0.0, 0.0, -0.684], [0.0, 3.869, -0.684], [-7.738, 7.738, -0.684], [-7.738, 11.608, -0.684], [-3.869, 5.804, 0.684], [-3.869, 9.673, 0.684], [0.0, 1.935, 0.684], [0.0, 5.804, 0.684], [-7.738, 9.673, 0.684], [-7.738, 13.542, 0.684], [1.935, 5.804, 2.052], [-1.935, 5.804, 2.052], [-5.804, 13.542, 2.052], [1.935, 1.935, 2.052], [-5.804, 5.804, 2.052], [-5.804, 9.673, 2.052], [-1.935, 3.869, 3.42], [-1.935, 7.738, 3.42], [-9.673, 11.608, 3.42], [1.935, 3.869, 3.42], [-5.804, 7.738, 3.42], [-5.804, 11.608, 3.42], [0.0, 0.0, 4.788], [0.0, 3.869, 4.788], [-7.738, 7.738, 4.788], [-7.738, 11.608, 4.788], [-3.869, 3.869, 4.788], [-3.869, 7.738, 4.788], [0.004, 1.964, 6.174], [0.038, 5.812, 6.173], [-7.775, 9.671, 6.115], [-7.763, 13.535, 6.137], [-3.86, 5.774, 6.169], [-3.861, 9.674, 6.128], [-5.825, 9.706, 7.447], [-5.837, 13.49, 7.504], [-1.947, 9.597, 7.549], [1.942, 1.976, 7.565], [-1.902, 5.722, 7.56], [-1.906, 2.067, 7.619], [-5.857, 7.777, 8.733], [-9.673, 11.549, 8.822], [2.035, 3.973, 8.9], [-2.01, 7.617, 8.908], [-5.872, 11.569, 8.89], [-1.882, 3.939, 9.142], [-7.733, 7.769, 10.166], [-4.052, 7.629, 10.234], [-7.822, 11.462, 10.296], [-11.502, 11.626, 10.311], [-0.173, 7.765, 10.444], [0.253, 4.047, 10.467], [-3.357, 9.656, 11.365], [-8.307, 13.475, 11.509], [-7.872, 9.548, 11.593], [0.995, 1.954, 11.598], [-4.944, 5.842, 11.647], [0.277, 5.951, 11.835], [-4.429, 9.482, 13.511], [-2.486, 2.846, 13.823], [-7.578, 13.316, 13.836], [-7.983, 9.112, 13.949], [0.796, 2.35, 13.951], [-6.137, 9.285, 14.033], [-0.744, 3.295, 14.138], [-9.712, 9.798, 14.137], [-3.054, 8.555, 14.186], [2.556, 2.693, 14.265], [-3.706, 4.037, 14.35], [-4.294, 11.161, 14.448], [-7.698, 11.695, 14.567], [-1.563, 7.684, 14.622], [1.296, 5.215, 14.77], [0.629, 0.794, 14.769], [-4.96, 6.488, 14.774], [-1.92, 5.999, 14.843], [-3.546, 5.522, 15.589], [-6.125, 10.651, 15.546], [-9.468, 11.237, 15.568], [-2.808, 10.005, 15.606], [-0.488, 4.736, 15.657], [2.766, 4.123, 15.673], [-7.939, 9.881, 16.111], [-1.457, 8.588, 16.289], [0.991, 3.51, 16.398], [-7.339, 14.549, 16.417], [-4.635, 9.508, 16.4], [-2.203, 4.24, 16.508], [-3.43, 6.798, 16.961], [-9.238, 12.609, 16.954], [-6.574, 7.537, 16.927], [-0.221, 6.129, 17.003], [-6.013, 12.012, 16.938], [-0.891, 1.644, 17.003], [0.88, 2.145, 17.808], [-7.483, 13.141, 17.775], [-2.332, 2.81, 17.823], [-4.854, 8.048, 17.762], [-1.678, 7.302, 17.823], [-8.098, 8.655, 17.727], [-9.577, 9.82, 18.565], [-6.349, 9.224, 18.558], [2.642, 2.686, 18.616], [-3.801, 3.985, 18.644], [-0.582, 3.324, 18.65], [-3.106, 8.546, 18.592], [0.716, 0.741, 19.16], [-7.655, 11.742, 19.132], [1.359, 5.255, 19.17], [-5.058, 6.623, 19.124], [-1.86, 5.928, 19.186], [-4.412, 11.147, 19.135], [-9.408, 11.192, 19.957], [-6.173, 10.588, 19.942], [2.832, 4.082, 19.982], [-3.615, 5.411, 19.97], [-0.391, 4.739, 19.992], [-2.947, 9.956, 19.946], [-7.294, 14.521, 20.788], [-7.929, 10.036, 20.746], [1.083, 3.556, 20.807], [-1.5, 8.766, 20.764], [-2.152, 4.222, 20.787], [-4.705, 9.411, 20.745], [-9.227, 12.578, 21.333], [-5.998, 11.966, 21.331], [-0.856, 1.608, 21.346], [-3.442, 6.817, 21.334], [-0.216, 6.148, 21.346], [-6.652, 7.474, 21.329], [0.913, 2.143, 22.163], [-7.472, 13.127, 22.157], [-2.313, 2.829, 22.14], [-4.887, 8.04, 22.127], [-1.672, 7.375, 22.128], [-8.109, 8.679, 22.131]]}, "structure_relaxed_in_r2scan": {"lattice_angstrom": [[3.869, 3.869, 0.0], [-11.608, 11.608, 0.0], [-7.011, 3.686, 39.011]], "species": ["O", "O", "O", "O", "O", "O", "O", "O", "O", "O", "O", "O", "Ir", "Ir", "Ir", "Ir", "Ir", "Ir", "O", "O", "O", "O", "O", "O", "Al", "Al", "Al", "Al", "O", "O", "O", "O", "O", "O", "Al", "Al", "O", "P", "P", "P", "P", "P", "O", "P", "Al", "Al", "Al", "Al", "Al", "Al", "P", "P", "P", "P", "P", "P", "Al", "Al", "Al", "Al", "Al", "Al", "P", "P", "P", "P", "P", "P", "Al", "Al", "Al", "Al", "Al", "Al", "P", "P", "P", "P", "P", "P", "Al", "Al", "Al", "Al", "Al", "Al", "P", "P", "P", "P", "P", "P", "Al", "Al", "Al", "Al", "Al", "Al", "P", "P", "P", "P", "P", "P", "Al", "Al", "Al", "Al", "Al", "Al", "P", "P", "P", "P", "P", "P", "Al", "Al", "Al", "Al", "Al", "Al", "P", "P", "P", "P", "P", "P", "Al", "Al", "Al", "Al", "Al", "Al", "P", "P", "P", "P", "P", "P", "Al", "Al", "Al", "Al", "Al", "O", "O", "O", "O", "O", "O", "O", "O", "Al", "O", "O", "O", "O", "Al", "Ir", "Ir", "Ir", "Ir", "Ir", "O", "O", "O", "O", "O", "O", "O", "O", "O", "O", "O", "O", "Ir", "Ir", "Ir", "Ir", "Ir", "Ir", "O", "O", "O", "O", "O", "O", "O", "O", "O", "O", "O", "O", "Ir", "Ir", "Ir", "Ir", "Ir", "Ir", "O", "O", "O", "O", "O", "O", "O", "O", "O", "O", "O", "O", "Ir", "Ir", "Ir", "Ir", "Ir", "Ir"], "cartesian_positions_angstrom": [[-5.142, 11.233, -16.1], [-5.792, 6.699, -16.076], [-8.374, 11.925, -16.103], [0.652, 5.507, -16.102], [0.009, 0.987, -16.102], [-2.582, 6.115, -16.078], [-0.656, 8.058, -15.507], [-3.85, 8.674, -15.478], [-6.407, 14.001, -15.314], [-7.032, 9.463, -15.317], [-1.25, 3.732, -15.3], [1.979, 3.078, -15.283], [0.772, 6.869, -14.704], [-2.398, 7.495, -14.702], [-5.578, 8.058, -14.699], [-4.977, 12.569, -14.695], [-8.221, 13.25, -14.67], [0.157, 2.314, -14.664], [-7.369, 7.526, -13.889], [-0.967, 6.324, -13.838], [-6.756, 12.043, -13.834], [2.239, 5.687, -13.806], [-9.994, 12.721, -13.813], [-4.132, 6.908, -13.784], [-10.197, 11.008, -13.666], [-1.165, 4.617, -13.648], [2.061, 3.971, -13.634], [-6.949, 10.329, -13.648], [-2.878, 4.429, -13.21], [-8.683, 10.169, -13.228], [-5.434, 9.5, -13.231], [-2.204, 8.91, -13.188], [0.342, 3.78, -13.165], [-8.042, 14.723, -13.173], [-3.7, 9.927, -12.948], [-4.343, 5.421, -12.834], [-3.678, 10.402, -11.278], [-0.305, 6.827, -10.514], [-4.072, 5.237, -10.357], [-7.761, 10.259, -10.217], [-3.906, 9.182, -10.2], [-8.324, 12.269, -10.072], [-7.144, 13.284, -9.942], [3.041, 4.728, -9.537], [-2.359, 2.531, -9.184], [-2.1, 6.057, -9.094], [-5.736, 13.467, -8.877], [-5.73, 9.69, -8.883], [-2.044, 9.582, -8.867], [1.347, 1.55, -8.739], [2.049, 3.665, -7.775], [-1.931, 4.118, -7.576], [-5.831, 7.719, -7.574], [-9.702, 11.406, -7.346], [-5.746, 11.588, -7.491], [-2.008, 7.734, -7.435], [-3.822, 11.599, -6.137], [-7.68, 11.602, -6.127], [-3.888, 3.895, -6.173], [-3.935, 7.745, -6.141], [-0.058, -0.05, -6.11], [0.007, 3.922, -6.234], [-7.738, 9.673, -4.788], [-7.738, 13.542, -4.788], [-3.869, 5.804, -4.788], [-3.869, 9.673, -4.788], [0.0, 1.935, -4.788], [0.0, 5.804, -4.788], [-1.935, 9.673, -3.42], [-5.804, 9.673, -3.42], [1.935, 5.804, -3.42], [-1.935, 5.804, -3.42], [-5.804, 13.542, -3.42], [-9.673, 13.542, -3.42], [-5.804, 7.738, -2.052], [-5.804, 11.608, -2.052], [-1.935, 3.869, -2.052], [-1.935, 7.738, -2.052], [-9.673, 11.608, -2.052], [1.935, 3.869, -2.052], [-3.869, 3.869, -0.684], [-3.869, 7.738, -0.684], [0.0, 0.0, -0.684], [0.0, 3.869, -0.684], [-7.738, 7.738, -0.684], [-7.738, 11.608, -0.684], [-3.869, 5.804, 0.684], [-3.869, 9.673, 0.684], [0.0, 1.935, 0.684], [0.0, 5.804, 0.684], [-7.738, 9.673, 0.684], [-7.738, 13.542, 0.684], [1.935, 5.804, 2.052], [-1.935, 5.804, 2.052], [-5.804, 13.542, 2.052], [1.935, 1.935, 2.052], [-5.804, 5.804, 2.052], [-5.804, 9.673, 2.052], [-1.935, 3.869, 3.42], [-1.935, 7.738, 3.42], [-9.673, 11.608, 3.42], [1.935, 3.869, 3.42], [-5.804, 7.738, 3.42], [-5.804, 11.608, 3.42], [0.0, 0.0, 4.788], [0.0, 3.869, 4.788], [-7.738, 7.738, 4.788], [-7.738, 11.608, 4.788], [-3.869, 3.869, 4.788], [-3.869, 7.738, 4.788], [0.003, 1.963, 6.177], [0.039, 5.813, 6.176], [-7.771, 9.669, 6.126], [-7.763, 13.536, 6.14], [-3.857, 5.777, 6.173], [-3.86, 9.673, 6.136], [-5.822, 9.697, 7.457], [-5.837, 13.487, 7.502], [-1.945, 9.6, 7.545], [1.942, 1.975, 7.559], [-1.897, 5.734, 7.553], [-1.907, 2.063, 7.61], [-5.845, 7.766, 8.755], [-9.68, 11.547, 8.821], [2.033, 3.974, 8.895], [-1.998, 7.625, 8.909], [-5.872, 11.566, 8.9], [-1.877, 3.945, 9.129], [-7.734, 7.751, 10.165], [-4.027, 7.628, 10.234], [-7.827, 11.47, 10.283], [-11.511, 11.626, 10.3], [-0.151, 7.796, 10.417], [0.244, 4.028, 10.442], [-3.358, 9.64, 11.376], [-8.321, 13.487, 11.495], [-7.928, 9.543, 11.605], [0.991, 1.947, 11.576], [-4.953, 5.847, 11.656], [0.391, 5.979, 11.778], [-4.44, 9.433, 13.518], [-2.472, 2.861, 13.844], [-7.599, 13.333, 13.822], [-8.015, 9.085, 14.007], [0.797, 2.342, 13.926], [-6.169, 9.282, 14.018], [-0.726, 3.296, 14.156], [-9.728, 9.805, 14.125], [-3.046, 8.539, 14.198], [2.54, 2.694, 14.269], [-3.71, 4.037, 14.354], [-4.313, 11.136, 14.453], [-7.71, 11.726, 14.577], [-1.561, 7.667, 14.629], [1.297, 5.235, 14.788], [0.622, 0.806, 14.774], [-4.977, 6.542, 14.761], [-1.918, 5.985, 14.822], [-3.553, 5.53, 15.581], [-6.132, 10.648, 15.517], [-9.48, 11.243, 15.554], [-2.8, 10.001, 15.594], [-0.482, 4.743, 15.663], [2.761, 4.129, 15.673], [-7.95, 9.857, 16.058], [-1.432, 8.604, 16.263], [1.009, 3.546, 16.431], [-7.335, 14.555, 16.409], [-4.644, 9.506, 16.366], [-2.192, 4.244, 16.503], [-3.433, 6.806, 16.937], [-9.245, 12.617, 16.936], [-6.582, 7.536, 16.911], [-0.222, 6.134, 17.004], [-6.02, 12.007, 16.912], [-0.889, 1.661, 16.994], [0.882, 2.152, 17.794], [-7.486, 13.138, 17.75], [-2.332, 2.817, 17.813], [-4.858, 8.054, 17.732], [-1.677, 7.317, 17.805], [-8.107, 8.651, 17.705], [-9.582, 9.806, 18.536], [-6.356, 9.221, 18.52], [2.646, 2.673, 18.596], [-3.792, 3.981, 18.628], [-0.578, 3.319, 18.637], [-3.103, 8.554, 18.556], [0.719, 0.737, 19.134], [-7.658, 11.727, 19.091], [1.358, 5.256, 19.152], [-5.058, 6.623, 19.097], [-1.856, 5.931, 19.168], [-4.415, 11.143, 19.11], [-9.41, 11.19, 19.922], [-6.177, 10.586, 19.907], [2.833, 4.08, 19.959], [-3.61, 5.422, 19.946], [-0.389, 4.746, 19.971], [-2.946, 9.962, 19.914], [-7.294, 14.516, 20.757], [-7.929, 10.035, 20.707], [1.082, 3.562, 20.789], [-1.498, 8.786, 20.738], [-2.149, 4.236, 20.764], [-4.705, 9.421, 20.713], [-9.233, 12.581, 21.3], [-5.996, 11.968, 21.298], [-0.858, 1.615, 21.319], [-3.439, 6.831, 21.306], [-0.21, 6.158, 21.323], [-6.653, 7.481, 21.3], [0.906, 2.135, 22.127], [-7.475, 13.116, 22.116], [-2.313, 2.829, 22.102], [-4.889, 8.035, 22.092], [-1.671, 7.376, 22.092], [-8.109, 8.67, 22.088]]}}], "notes_on_the_results": {"notes": ["in all of its cells the two crystals have mixed, so the interface isn't abrupt: the barrier there is that of the mixed layer found, and not of the contact's own crystal and face, and the interface energy includes the heat of that reaction, as far as this thin cell and short search let it go", "the search could add or remove atoms at the chemical potentials given, as if from a reservoir, and the interface energy includes what that gained; had the two crystals been their only source, with pure elements left over, the same cells would give −2.71 J/m², or less if those elements reacted in turn"]}, "run_times": ["structure search with the learned potential PET-MAD, 5 runs (193 to 218 atoms): 1,010 to 1,351 s each on 16 vCPUs (AMD EPYC).", "r²SCAN relaxation in our DFT code, 2 runs (218 atoms): 272 to 395 s each on 16 vCPUs (AMD EPYC).", "r²SCAN single point in our DFT code (218 atoms): 630 s on 16 vCPUs (AMD EPYC).", "r²SCAN single point in our DFT code (218 atoms): 240 s on 16 vCPUs (AMD EPYC)."]}